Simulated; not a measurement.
{"formula": "Sr2Ga3Al5", "space_group": "Ibam", "property": "relaxed structure and formation energy", "method": {"name": "r²SCAN", "program": "dft", "known_error": "On alloys and other crystals with few anions or none in our tests, it missed measured formation enthalpies by 0.05 eV per atom and volumes by 1.5% on average. Its competing phases and elements may have used any of our builds. Put on one zero, their energies agreed within 0.13 meV per atom in nine of ten, but about one magnetic run in fifty ended in another state."}, "notes": ["A learned potential took the relaxation's first steps, and DFT finished it. No distortion of lower symmetry was looked for, except any that an order of spins or orbitals brings, so the crystal may be unstable against one.", "The hull is built from a list of measured and predicted phases of these elements, in the same method. Most of those were relaxed by a learned potential and then loosely by DFT, which in a few left the potential's cell as it was.", "The states at the Fermi level are averaged over about 0.1 eV.", "A label such as Ga1 counts that element's sites, in the structure's order.", "The formation energy is relative to fcc Sr (ferromagnetic in r²SCAN, unlike the real metal; the moments lower that metal by about 8 meV per Sr atom), α-Ga and fcc Al.", "Our list of phases has no other structure of this formula, so none was compared."], "structure": {"cell": {"a": 10.963, "b": 12.51, "c": 6.245}, "sites": [["Sr", "8j", 0.2422, 0.1251, 0], ["Ga", "4a", 0, 0, 0.25], ["Ga", "8j", 0.1387, 0.3804, 0], ["Al", "4b", 0.5, 0, 0.25], ["Al", "8g", 0, 0.2624, 0.25], ["Al", "8j", 0.128, 0.8718, 0]], "relaxed_in": "r²SCAN", "before_relaxation": {"source": "a calculated one from the Alexandria database", "space_group": "Ibam", "cell": {"a": 11.036, "b": 12.577, "c": 6.289}, "sites": [["Sr", "8j", 0.2435, 0.1253, 0], ["Ga", "4a", 0, 0, 0.25], ["Ga", "8j", 0.1389, 0.3801, 0], ["Al", "4b", 0.5, 0, 0.25], ["Al", "8g", 0, 0.261, 0.25], ["Al", "8j", 0.1283, 0.8716, 0]]}}, "values": {"formation_energy_eV_per_atom": -0.381, "energy_above_hull_meV_per_atom": 12, "cohesive_energy_eV_per_atom": 3.39, "band_gap_eV": 0.0, "states_at_fermi_level_per_eV_per_atom": 0.21, "unenhanced_sommerfeld_coefficient_mJ_per_K2_per_mol_of_atoms": 0.49, "density_g_per_cm3": 4.03, "volume_Å3_per_atom": 21.41, "magnetic_order": "none", "dimensions_of_bonding": 3, "is_polar": false, "nearest_neighbours_Å": {"Ga–Al": 2.56, "Sr–Ga": 3.33}, "neighbours": {"Sr": "6 Ga (1 at 3.33, 3 at 3.39 and 2 at 3.45 Å) and 10 Al at 3.36 to 3.59 Å", "Ga1": "6 Al (4 at 2.64 and 2 at 3.28 Å), 2 Ga at 3.12 Å and 4 Sr at 3.45 Å [distorted cuboctahedron]", "Ga2": "5 Al (1 at 2.56, 2 at 2.63 and 2 at 2.64 Å) and 4 Sr (1 at 3.33 and 3 at 3.39 Å)", "Al1": "4 Ga at 2.64 Å, 4 Al (2 at 2.97 and 2 at 3.12 Å) and 4 Sr at 3.59 Å [distorted cuboctahedron]", "Al2": "3 Ga (2 at 2.63 and 1 at 3.28 Å), 5 Al (2 at 2.69, 1 at 2.97 and 2 at 3.12 Å) and 4 Sr (2 at 3.52 and 2 at 3.53 Å) [distorted cuboctahedron]", "Al3": "3 Ga (1 at 2.56 and 2 at 2.64 Å), 2 Al at 2.69 Å and 4 Sr (2 at 3.36, 1 at 3.40 and 1 at 3.41 Å)"}, "lowest_mixture_of_other_formulas": [{"formula": "SrGaAl3", "space_group": "I4mm", "share_of_atoms": 0.5, "formation_energy_eV_per_atom": -0.352, "structure_is_from": "Alexandria"}, {"formula": "SrGa2Al2", "space_group": "I4/mmm", "share_of_atoms": 0.5, "formation_energy_eV_per_atom": -0.433, "structure_is_from": "the Materials Project"}], "energy_above_that_mixture_meV_per_atom": 12}, "notes_on_the_results": {"notes": ["The relaxed crystal is itself among the listed phases, one from Alexandria.", "No moments survive from a start with parallel spins.", "Its electrons could fill whole bands, but these overlap the next by at least 0.76 eV."]}, "run_times": {"relaxation_and_ground_state": ["The learned potential PET-MAD, first guess at the structure, which DFT may not use (20 atoms): 8 s on 4 vCPUs (AMD EPYC).", "r²SCAN single point, 2 runs (20 atoms): 18 s (96 k-points, light settings) and 24 s (24 k-points, spin-polarised) on 4 vCPUs (AMD EPYC).", "r²SCAN single point, 2 runs (20 atoms): 13 s (96 k-points, spin-polarised, light settings) and 15 s (256 k-points) on 16 vCPUs (AMD EPYC).", "r²SCAN relaxation, 2 runs (20 atoms): 18 s (96 k-points, 6 steps) and 23 s (256 k-points, 4 steps) on 16 vCPUs (AMD EPYC).", "r²SCAN single point with band energies, 3 runs (20 atoms, 144 k-points): from 17 s (bands at 73 k-points) to 26 s (bands at 117 k-points) on 16 vCPUs (AMD EPYC), summing to 62 s.", "Together these used 38 vCPU-minutes."]}}